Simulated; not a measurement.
{"formula": "K2MoAs2O9", "space_group": "P2_1/c", "property": "elastic stiffness", "method": {"name": "r²SCAN, from the stresses under strains of about 1% with the atoms relaxed, at 0 K", "program": "dft", "known_error": "In our tests of r²SCAN on semiconductors and insulators without moments, the bulk modulus was typically 6% from the measured one (167 crystals), and the shear modulus 4%, mostly too high (57)."}, "notes": ["The constants are the independent ones, in Voigt's notation, with x along a and y in the plane of a and b.", "The first three moduli are a polycrystal's, as Hill's means of Reuss's and Voigt's bounds, and they give the sound speeds and the Debye temperature. The hydrostatic bulk modulus is a single crystal's, in the limit of zero pressure. The minimum conductivity is Cahill's estimate of what vibrations alone would carry in the same solid fully disordered, at high temperature, and isn't the crystal's.", "An elastically stable crystal can still have unstable vibrations.", "The remaining notes are on the crystal's structure and ground state.", "In a wide-gap oxide of Ti, V, Nb, Ta, Mo or W, the gap in r²SCAN is typically 0 to 15% below the measured edge of absorption, by our tests."], "caution": "Some of these results are doubtful; see the notes after them.", "structure": {"cell": {"a": 7.458, "b": 13.931, "c": 9.537, "beta": 115.95}, "sites": [["K", "4e", 0.0356, 0.0902, 0.355], ["K", "4e", 0.3367, 0.5468, 0.6262], ["Mo", "4e", 0.4287, 0.216, 0.1724], ["As", "4e", 0.1342, 0.1594, 0.8087], ["As", "4e", 0.2809, 0.6659, 0.9649], ["O", "4e", 0.0692, 0.0557, 0.8542], ["O", "4e", 0.0718, 0.727, 0.8228], ["O", "4e", 0.2075, 0.2378, 0.9627], ["O", "4e", 0.2131, 0.5635, 0.0096], ["O", "4e", 0.295, 0.1569, 0.7295], ["O", "4e", 0.3053, 0.1404, 0.2422], ["O", "4e", 0.3504, 0.7457, 0.1165], ["O", "4e", 0.4476, 0.636, 0.3908], ["O", "4e", 0.4424, 0.6614, 0.8863]], "relaxed_in": "r²SCAN", "starting_structure": "a measured one from the Crystallography Open Database"}, "values": {"bulk_modulus_GPa": 37.2, "shear_modulus_GPa": 19.3, "young_modulus_GPa": 49.5, "poisson_ratio": 0.28, "elastically_stable": true, "elastic_constants_GPa": {"C11": 59.6, "C12": 11.5, "C13": 34.8, "C22": 52.5, "C23": 20.4, "C33": 127, "C44": 10.4, "C55": 31.7, "C66": 12.2, "C15": 2.2, "C25": -0.6, "C35": 21.0, "C46": -2.2}, "density_g_per_cm3": 3.49, "hydrostatic_bulk_modulus_GPa": 33.1, "bulk_modulus_bounds_GPa": [33.1, 41.4], "shear_modulus_bounds_GPa": [16.3, 22.3], "universal_anisotropy_index": 2.1, "bulk_over_shear_modulus": 1.93, "young_moduli_along_x_y_z_GPa": [49.0, 48.1, 90.1], "linear_compressibilities_along_x_y_z_per_TPa": [12.5, 15.4, 2.32], "longitudinal_sound_speed_km_per_s": 4.25, "transverse_sound_speed_km_per_s": 2.35, "mean_sound_speed_km_per_s": 2.62, "debye_temperature_K": 310, "minimum_lattice_thermal_conductivity_W_per_m_K": 0.79}, "ground_state": {"method": "r²SCAN", "program": "dft", "energy_above_hull_meV_per_atom": 0, "magnetic_order": "none"}, "notes_on_the_results": {"notes": ["The crystal is so anisotropic that its polycrystal's shear modulus, and what follows from that, is only a rough guide."]}, "run_times": {"this_property": ["r²SCAN relaxation in a fixed cell for the elastic constants, 9 runs (56 atoms, 24 k-points): from 37 s (4 steps) to 2.1 min (8 steps) on 16 vCPUs (Intel Xeon), summing to 12 min."]}}